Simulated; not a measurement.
{"molecule": "Mo(OH)", "what": "How hydroxomolybdenum ionises, takes up an electron and breaks into ions, in the gas", "formula": "HMoO", "ligands": {"OH": "hydroxo"}, "about": "Each species is calculated as one molecule in vacuum, in its lowest form found. Molecules are chosen to fill series, and some have never been made.", "series": ["The ions of M(OH), in the gas", "The ions of MoX, in the gas", "The ions of MoOₙ(OH), in the gas", "The ions of Mo(NtBu)ₙ(OH), in the gas", "The ions of MoCpₙ(OH), in the gas", "The ions of MoFₙ(OH), in the gas", "The ions of MoClₙ(OH), in the gas", "The ions of Mo(OH)ₙ, in the gas", "Ions by the loss of OH from M(OH), in the gas", "Ions by the loss of X from MoX, in the gas", "Ions by the loss of OH from MoOₙ(OH), in the gas", "Ions by the loss of OH from Mo(NtBu)ₙ(OH), in the gas", "Ions by the loss of OH from MoCpₙ(OH), in the gas", "Ions by the loss of OH from MoFₙ(OH), in the gas", "Ions by the loss of OH from MoClₙ(OH), in the gas", "Ions by the loss of OH from Mo(OH)ₙ, in the gas"], "method": {"program": "PySCF 2.15.1, with density fitting. Our own code converges most of its orbitals, by direct minimisation, moves the atoms, and does some of its sums in a faster order.", "structures": "Relaxed in ωB97X-D3(BJ) and def2-TZVP (def2-SVP on C and H past 12 atoms), with core potentials beyond Kr, and with diffuse s and p functions for an anion. Differences of its forces gave the harmonic vibrations. Hirshfeld's charges and spins rest on spherical, spin-restricted Hartree–Fock atoms in their ground configurations, with fractional fillings.", "search": "A neutral's shapes, conformers and spins were searched with the learned potential OrbMol-v2, and then with DFT. Each ion was relaxed in its likely spins, first in def2-SVP, from the neutral's structure, from forms that the potential proposed and, with up to 8 atoms, from stretched and bent ones. It's the lowest form that any start reached, even if its bonds changed. Other isomers weren't searched for, and may lie lower.", "energies": "Differences of single points on those structures, with all electrons and scalar relativity (X2C), in x2c-TZVPPall with diffuse s, p and d functions (on H, x2c-TZVPall with a diffuse s). Each electronic state is the lowest found in ωB97X-D3(BJ), and the other methods start from it. Open shells are unrestricted, and so is a singlet where that was found to lower it. The main method is ωB97M-V, whose VV10 term is added after convergence, and B2GP-PLYP is a double hybrid. Each species has the spin that is lowest in ωB97M-V, unless all three other functionals put another lower. PBE0, and r²SCAN more so, tend to spread a hole or an extra electron too widely, which makes such ions too stable. An anion counts only if it holds its electron, in ωB97M-V and at its own structure, since the energy of one that doesn't depends on the basis.", "CCSD(T)": "On BHandHLYP's determinant of the same state, in x2c-QZVPPall with diffuse s to f functions (on H, x2c-TZVPPall with diffuse s and p). The empty orbitals are cut to the natural ones with fillings over about 10⁻⁴, and MP2 adds the rest. The valence is correlated, with the outer core of groups 1 to 12 and the filled d shell of groups 13 and 14. It isn't extrapolated to a complete basis.", "shared_terms": "Every method's value includes the same spin–orbit shift, from two-component X2C with Boettger's screening, in a split-valence basis, with 30% exact and 70% non-collinear Slater exchange, whose spin part is scaled where a transition metal's spin would otherwise change. In tests that scaling itself lowered a state by up to 0.14 eV (2% of an ionisation energy), and which states had it isn't recorded. The shift can also miss much of a degenerate level's lowering, which matters most in small radicals of heavy metals. Adiabatic values and thresholds are for 0 K, with the same unscaled zero-point energies. Vertical ones have none. An affinity is positive where the anion lies below the neutral.", "neutrals_whose_search_was_refined_in_PBE0-D3(BJ)_in_dft": ["OH"]}, "checks_against_measurements": ["On 24 measured vertical ionisation energies of transition metals' compounds (d⁰ and d¹⁰ halides and oxides, metallocenes and two carbonyls), ωB97M-V is off by a mean of 0.22 eV (2.3%), which passes the limit of 5% that was set beforehand, as do its trends. It had no case like this one, so this counts as unchecked.", "On 23 measured adiabatic ionisation energies of transition metals' compounds (small oxides, carbonyls, Cp compounds and three monofluorides), ωB97M-V is off by a mean of 0.22 eV (2.9%), which passes the limit of 5% that was set beforehand, as do its trends. It had no case like this one, so this counts as unchecked.", "On 36 measured adiabatic electron affinities of transition metals' compounds (mostly oxides and carbonyls, with only two halides), ωB97M-V is off by a mean of 0.20 eV (9.8%), which passes the limit of 12% that was set beforehand, as do its trends. It had no case like this one, so this counts as unchecked.", "On 14 measured vertical detachment energies (two thirds of them of metal halides' closed-shell anions), ωB97M-V is off by a mean of 0.13 eV (2.7%), but that is too few to judge. It gave no value for 1 more. Its mean signed error is -2.0%, and its largest is 0.22 eV. Its differences between related molecules are 17% off, and 5 of the 5 that are clearly not zero have the right sign. The other methods' mean errors are PBE0-D3(BJ) 11.1% on 14, r²SCAN-D4 15.0% on 14, B2GP-PLYP-D3(BJ) 5.4% on 14, CCSD(T) 1.2% on 14.", "On 16 measured thresholds of dissociative ionisation (of halomethanes, three hydrides and three carbonyls), ωB97M-V is off by a mean of 0.25 eV (2.1%), which passes the limit of 3% that was set beforehand, as do its trends. It had no case like this one, so this counts as unchecked.", "Vertical affinities and the other thresholds have no check of their own."], "check_of_the_search": "120 of these molecules, of up to 25 atoms, were drawn at random and calculated again from other starts, with twice the search. Of 63 main-group ones, 59 kept their ionisation energies and adiabatic affinity within 0.05 eV (about 0.5% of an ionisation energy), and in 1 a value changed by over 0.2 eV or only one search found the ion. Of 57 with a transition metal, 54 kept their ionisation energies and adiabatic affinity within 0.05 eV (about 0.5% of an ionisation energy), and in none a value changed by over 0.2 eV or only one search found the ion.", "check_in_a_second_code": "Psi4 1.11 repeated ωB97M-V's single points for 56 small molecules drawn at random, from its own first guess and with no search for the electronic state. Of 99 adiabatic ionisation energies and affinities, 88 agree within 0.02 eV (about 0.2% of an ionisation energy, or 1% of an affinity), and 9 differ by over 0.1 eV. In 8 of those Psi4's total energies are the higher, as they would be if it stopped in a higher state. The median difference is 0.3 meV. ", "ionisation": {"vertical_ionisation_energy": {"eV": {"ωB97M-V": 7.48, "PBE0-D3(BJ)": 7.66, "r²SCAN-D4": 7.85, "B2GP-PLYP-D3(BJ)": 7.53, "CCSD(T)": 7.65}, "agreement": "They agree on its sign, and span 0.37 eV (5% of ωB97M-V's).", "of_which_eV": {"spin–orbit": 0.0}}, "adiabatic_ionisation_energy": {"eV": {"ωB97M-V": 7.39, "PBE0-D3(BJ)": 7.57, "r²SCAN-D4": 7.76, "B2GP-PLYP-D3(BJ)": 7.46, "CCSD(T)": 7.58}, "agreement": "They agree on its sign, and span 0.37 eV (5% of ωB97M-V's).", "of_which_eV": {"zero-point": 0.0, "spin–orbit": -0.01}}, "the_ion's_relaxation_from_the_neutral's_structure_in_ωB97M-V_eV": -0.08, "the_orbital_that_is_emptied_in_ωB97M-V": {"percent_on": {"Mo 5s": 63, "Mo 4d": 28, "beyond the free atoms' filled and partly filled shells": 5}, "rms_radius_Å": 1.8, "without_that_electron_it_is_a": "quintet"}}, "attachment": {"vertical_electron_affinity": {"eV": {"ωB97M-V": 0.69, "PBE0-D3(BJ)": 0.47, "r²SCAN-D4": 0.45, "B2GP-PLYP-D3(BJ)": 0.6, "CCSD(T)": 0.76}, "agreement": "They agree on its sign, and span 0.31 eV (45% of ωB97M-V's).", "of_which_eV": {"spin–orbit": 0.0}}, "adiabatic_electron_affinity": {"eV": {"ωB97M-V": 0.74, "PBE0-D3(BJ)": 0.5, "r²SCAN-D4": 0.49, "B2GP-PLYP-D3(BJ)": 0.64, "CCSD(T)": 0.8}, "agreement": "They agree on its sign, and span 0.31 eV (42% of ωB97M-V's).", "of_which_eV": {"zero-point": 0.01, "spin–orbit": 0.0}}, "anion's_vertical_detachment_energy": {"eV": {"ωB97M-V": 0.75, "PBE0-D3(BJ)": 0.52, "r²SCAN-D4": 0.49, "B2GP-PLYP-D3(BJ)": 0.65, "CCSD(T)": 0.81}, "agreement": "They agree on its sign, and span 0.32 eV (43% of ωB97M-V's).", "of_which_eV": {"spin–orbit": 0.0}}, "the_ion's_relaxation_from_the_neutral's_structure_in_ωB97M-V_eV": -0.03, "the_extra_electron's_orbital_in_the_relaxed_anion_in_ωB97M-V": {"percent_on": {"Mo 5s": 87, "beyond the free atoms' filled and partly filled shells": 8}, "rms_radius_Å": 2.8, "without_that_electron_it_is_a": "sextet"}}, "breaking": {"a_threshold_is": "The least energy that an electron has to bring, for two parts at rest in their lowest forms. An ion can appear later than that, since no barrier or rate of breaking is calculated, and attachment happens only at the molecule's resonances, which aren't calculated either. A negative threshold means that the step gives out energy. To break a bond into neutrals or an ion pair, an electron usually has to excite the molecule first, which can take several eV more than the energy given. Only the breaks that are listed were calculated, and another, such as one within a ligand or the loss of H2 or HX, may need less.", "breaks": [{"parts": [{"species": "Mo", "name": "molybdenum atom", "spins": {"Mo": "septet", "Mo⁺": "sextet", "Mo⁻": "sextet"}, "in_ωB97M-V_eV": {"adiabatic ionisation energy": 6.91, "adiabatic electron affinity": 0.62}}, {"species": "OH", "name": "hydroxyl radical", "spins": {"OH": "doublet", "OH⁺": "triplet", "OH⁻": "singlet"}, "in_ωB97M-V_eV": {"adiabatic ionisation energy": 12.98, "adiabatic electron affinity": 1.7}}], "thresholds": [{"bond dissociation energy at 0 K": "Mo(OH) → Mo + OH", "eV": {"ωB97M-V": 3.62, "PBE0-D3(BJ)": 3.47, "r²SCAN-D4": 3.54, "B2GP-PLYP-D3(BJ)": 3.65, "CCSD(T)": 3.58}, "agreement": "They agree on its sign, and span 0.18 eV (5% of ωB97M-V's).", "of_which_eV": {"zero-point": -0.09, "spin–orbit": 0.0}}, {"dissociative ionisation": "e⁻ + Mo(OH) → Mo⁺ + OH + 2 e⁻", "eV": {"ωB97M-V": 10.53, "PBE0-D3(BJ)": 10.67, "r²SCAN-D4": 11.01, "B2GP-PLYP-D3(BJ)": 10.62, "CCSD(T)": 10.66}, "agreement": "They agree on its sign, and span 0.48 eV (5% of ωB97M-V's).", "of_which_eV": {"zero-point": -0.09, "spin–orbit": 0.0}, "dissociation_energy_of_Mo(OH)⁺_into_these_in_ωB97M-V_eV": 3.14}, {"dissociative ionisation": "e⁻ + Mo(OH) → Mo + OH⁺ + 2 e⁻", "eV": {"ωB97M-V": 16.59, "PBE0-D3(BJ)": 16.43, "r²SCAN-D4": 16.53, "B2GP-PLYP-D3(BJ)": 16.58, "CCSD(T)": 16.5}, "agreement": "They agree on its sign, and span 0.16 eV (1% of ωB97M-V's).", "of_which_eV": {"zero-point": -0.13, "spin–orbit": 0.0}, "dissociation_energy_of_Mo(OH)⁺_into_these_in_ωB97M-V_eV": 9.2}, {"dissociative attachment": "e⁻ + Mo(OH) → Mo⁻ + OH", "eV": {"ωB97M-V": 3.0, "PBE0-D3(BJ)": 3.12, "r²SCAN-D4": 3.21, "B2GP-PLYP-D3(BJ)": 3.08, "CCSD(T)": 2.88}, "agreement": "They agree on its sign, and span 0.33 eV (11% of ωB97M-V's).", "of_which_eV": {"zero-point": -0.09, "spin–orbit": 0.0}, "dissociation_energy_of_Mo(OH)⁻_into_these_in_ωB97M-V_eV": 3.74}, {"dissociative attachment": "e⁻ + Mo(OH) → Mo + OH⁻", "eV": {"ωB97M-V": 1.91, "PBE0-D3(BJ)": 1.89, "r²SCAN-D4": 1.93, "B2GP-PLYP-D3(BJ)": 1.91, "CCSD(T)": 1.8}, "agreement": "They agree on its sign, and span 0.13 eV (7% of ωB97M-V's).", "of_which_eV": {"zero-point": -0.09, "spin–orbit": 0.0}, "dissociation_energy_of_Mo(OH)⁻_into_these_in_ωB97M-V_eV": 2.65}, {"ion pair": "e⁻ + Mo(OH) → Mo⁺ + OH⁻ + e⁻", "eV": {"ωB97M-V": 8.83, "PBE0-D3(BJ)": 9.09, "r²SCAN-D4": 9.4, "B2GP-PLYP-D3(BJ)": 8.88, "CCSD(T)": 8.89}, "agreement": "They agree on its sign, and span 0.57 eV (6% of ωB97M-V's).", "of_which_eV": {"zero-point": -0.09, "spin–orbit": 0.0}}]}], "notes": ["In ωB97M-V the lowest dissociative ionisation here is e⁻ + Mo(OH) → Mo⁺ + OH + 2 e⁻, at 10.53 eV. It's the lowest in the other methods too.", "In ωB97M-V the lowest dissociative attachment here is e⁻ + Mo(OH) → Mo + OH⁻, at 1.91 eV. It's the lowest in the other methods too."]}, "structures": [{"species": "Mo(OH)", "spin": "sextet", "⟨S²⟩_in_ωB97M-V": 8.76, "spins_relaxed": ["doublet", "quartet", "sextet"], "starts_relaxed": {"by the learned potential": 30, "by DFT": 15}, "in_ωB97X-D3(BJ)": {"parts": [{"part": "Mo", "count": 1, "Hirshfeld_charge_e": 0.27, "Hirshfeld_spin": 4.86}, {"part": "OH", "count": 1, "distances_Å": {"Mo–O": 1.924}, "Hirshfeld_charge_e": -0.27, "Hirshfeld_spin": 0.14}], "zero_point_energy_eV": 0.321, "harmonic_wavenumbers_cm⁻¹": "639 653 3883", "atoms_Å": "Mo 0.000 0.000 0.000; O 0.708 -0.328 1.758; H 1.334 -1.039 1.924"}}, {"species": "Mo(OH)⁺", "spin": "quintet", "⟨S²⟩_in_ωB97M-V": 6.01, "spins_relaxed": ["singlet", "triplet", "quintet", "septet"], "starts_relaxed": {"by the learned potential": 46, "by DFT": 13}, "in_ωB97X-D3(BJ)": {"parts": [{"part": "Mo", "count": 1, "Hirshfeld_charge_e": 1.11, "Hirshfeld_spin": 3.82}, {"part": "OH", "count": 1, "distances_Å": {"Mo–O": 1.847}, "Hirshfeld_charge_e": -0.11, "Hirshfeld_spin": 0.18}], "zero_point_energy_eV": 0.322, "harmonic_wavenumbers_cm⁻¹": "577 775 3844", "atoms_Å": "Mo 0.000 0.000 0.000; O 0.724 -0.373 1.658; H 1.386 -0.973 2.022"}}, {"species": "Mo(OH)⁻", "spin": "quintet", "⟨S²⟩_in_ωB97M-V": 6.18, "spins_relaxed": ["singlet", "triplet", "quintet", "septet"], "electronic_energies_of_other_low_spins_over_this_one_eV": {"septet": {"ωB97M-V": 0.37, "PBE0-D3(BJ)": 0.11, "r²SCAN-D4": 0.08, "B2GP-PLYP-D3(BJ)": 0.32}}, "starts_relaxed": {"by the learned potential": 46, "by DFT": 13}, "in_ωB97X-D3(BJ)": {"parts": [{"part": "Mo", "count": 1, "Hirshfeld_charge_e": -0.61, "Hirshfeld_spin": 3.89}, {"part": "OH", "count": 1, "distances_Å": {"Mo–O": 1.972}, "Hirshfeld_charge_e": -0.39, "Hirshfeld_spin": 0.11}], "zero_point_energy_eV": 0.313, "harmonic_wavenumbers_cm⁻¹": "559 658 3828", "atoms_Å": "Mo 0.000 0.000 0.000; O 0.710 -0.298 1.815; H 1.292 -1.064 1.869"}}], "run_times": ["search over shapes, conformers and spins, with the learned potential OrbMol-v2 (3 atoms): 14 s on 4 vCPUs (AMD EPYC).", "ωB97X-D3(BJ) relaxations of a neutral species, with its vibrations, and its single points in four functionals and with spin–orbit coupling, and its ions at that structure, its Hartree–Fock orbitals and its dipole in small fields, in PySCF, 3 runs (1 to 3 atoms): 21 to 394 s each on 4 vCPUs (AMD EPYC).", "CCSD(T) in a quadruple-zeta basis, in PySCF, 3 runs (3 atoms): 58 to 145 s each on 8 vCPUs (AMD EPYC).", "search over the ions' shapes, conformers and spins, with the learned potential OrbMol-v2 (3 atoms): 19 s on 4 vCPUs (AMD EPYC).", "ωB97X-D3(BJ) relaxations of a cation, with its vibrations, and its single points in four functionals and with spin–orbit coupling, in PySCF, 3 runs (1 to 3 atoms): 16 to 251 s each on 4 vCPUs (AMD EPYC, Intel Xeon).", "ωB97X-D3(BJ) relaxations of an anion, with its vibrations, and its single points in four functionals and with spin–orbit coupling, in PySCF, 3 runs (1 to 3 atoms): 16 to 207 s each on 4 vCPUs (AMD EPYC, Intel Xeon).", "CCSD(T) in a quadruple-zeta basis, in PySCF, 6 runs (1 to 2 atoms): 8 to 31 s each on 4 vCPUs (AMD EPYC)."]}